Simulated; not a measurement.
{"formula": "(H3O)SbF6", "space_group": "I2_13", "property": "electric field gradients and quadrupole couplings", "method": {"name": "r²SCAN+rVV10", "program": "dft", "known_error": "In our tests on 74 crystals, 83 quadrupole couplings of various elements lay typically 10% from the measured ones, and within 25% four times in five, though small ones can be far off."}, "notes": ["The gradients are for atoms at rest. Vzz is the tensor's principal value of largest size. A coupling is the size of eQVzz/h, for the isotope's tabulated quadrupole moment Q (Stone, IAEA, INDC(NDS)-0833, 2021). A site's number counts its element's sites in the structure's order.", "Spin–orbit coupling is left out, which can move the gradients at and beside Sb. In our tests it moved some heavy elements' by next to nothing, and Bi's in Bi₂Se₃ by over half.", "Our tests had no ²H. Where water or a CH₃, NH₃ or NH₄ group turns, a measured coupling is an average, and can be far smaller.", "The remaining notes are on the crystal's structure and ground state.", "In a crystal of molecules, the gap in r²SCAN+rVV10 was typically 35 to 45% narrower than by G₀W₀ in our tests."], "values": {"sites": {"Sb": {"Vzz_1e21_V_per_m2": 0.84, "asymmetry": 0.0, "Vzz_axis": "along ⟨111⟩", "isotope": "121Sb", "quadrupole_coupling_size_MHz": 11.0, "highest_NQR_line_MHz": 3.29}, "O": {"Vzz_1e21_V_per_m2": -15.6, "asymmetry": 0.0, "isotope": "17O", "quadrupole_coupling_size_MHz": 9.66, "highest_NQR_line_MHz": 2.9}, "H": {"Vzz_1e21_V_per_m2": 2.97, "asymmetry": 0.16, "isotope": "2H", "quadrupole_coupling_size_MHz": 0.205, "highest_NQR_line_MHz": 0.162}, "F1": {"Vzz_1e21_V_per_m2": 16.4, "asymmetry": 0.03}, "F2": {"Vzz_1e21_V_per_m2": 15.5, "asymmetry": 0.15}}}, "structure": {"cell": {"a": 9.943}, "sites": [["Sb", "8a", 0.2489, 0.2489, 0.2489], ["O", "8a", -0.0059, -0.0059, -0.0059], ["H", "24c", 0.0459, 0.4465, 0.9247], ["F", "24c", 0.1032, 0.1492, 0.3144], ["F", "24c", 0.1008, 0.3576, 0.8038]], "relaxed_in": "r²SCAN+rVV10", "starting_structure": "a measured one from the Crystallography Open Database"}, "ground_state": {"method": "r²SCAN+rVV10", "program": "dft", "energy_above_hull_meV_per_atom": 0, "magnetic_order": "none"}, "notes_on_the_results": {"notes": ["Among the atoms of Sb, Vzz lies along 4 different directions.", "By Löwdin's projections, Sb's p orbital along the axis of Vzz holds 0.48 electrons, and the two across it 0.49 each on average. These counts move charge from anions to cations, so they compare only between sites with like neighbours, and to about 0.03 electron. In our tests an imbalance of under 0.2 electron followed the gradient poorly.", "The remaining notes are on the crystal's structure and ground state.", "Its volume ends 5% smaller than in the measured structure from which it began. The calculation leaves out thermal and zero-point expansion."]}, "run_times": {"this_property": ["r²SCAN+rVV10 single point with electric field gradients (44 atoms, 5×5×5 k-mesh): 14 s on 16 vCPUs (Intel Xeon).", "r²SCAN+rVV10 single point (44 atoms, 5×5×5 k-mesh): 15 s on 16 vCPUs (AMD EPYC).", "Together these used 7.7 vCPU-minutes."]}}